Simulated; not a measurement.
{"formula": "InSb", "space_group": "P6_3mc", "property": "electric field gradients and quadrupole couplings", "method": {"name": "r²SCAN+rVV10", "program": "dft", "known_error": "In our tests on 74 crystals, 83 quadrupole couplings of various elements lay typically 10% from the measured ones, and within 25% four times in five, though small ones can be far off."}, "notes": ["The gradients are for atoms at rest. Vzz is the tensor's principal value of largest size. A coupling is the size of eQVzz/h, for the isotope's tabulated quadrupole moment Q (Stone, IAEA, INDC(NDS)-0833, 2021).", "Spin–orbit coupling is left out, which can move the gradients at and beside In and Sb. In our tests it moved some heavy elements' by next to nothing, and Bi's in Bi₂Se₃ by over half.", "The remaining notes are on the crystal's structure and ground state.", "A real form can lie above another if it is made at high pressure or temperature. DFT can also misrank two forms, as r²SCAN puts rutile above anatase, and hcp Co above bcc.", "With spin–orbit coupling a gap in r²SCAN+rVV10 is usually too narrow, so it needn't be nearer the real one than the gap without."], "caution": "The crystal's structure or ground state is in some doubt; see the notes after the results.", "structure": {"cell": {"a": 4.598, "c": 7.575}, "sites": [["In", "2b", "1/3", "2/3", 0], ["Sb", "2b", "1/3", "2/3", 0.3738]], "relaxed_in": "r²SCAN+rVV10", "starting_structure": "a calculated one from the Materials Project"}, "values": {"sites": {"In": {"Vzz_1e21_V_per_m2": 0.46, "asymmetry": 0.0, "isotope": "115In", "quadrupole_coupling_size_MHz": 8.61, "highest_NQR_line_MHz": 1.43}, "Sb": {"Vzz_1e21_V_per_m2": 1.43, "asymmetry": 0.0, "Vzz_axis": "along c (towards a neighbouring In)", "isotope": "121Sb", "quadrupole_coupling_size_MHz": 18.7, "highest_NQR_line_MHz": 5.62}}}, "ground_state": {"method": "r²SCAN+rVV10", "program": "dft", "energy_above_hull_meV_per_atom": 9, "magnetic_order": "none"}, "notes_on_the_results": {"notes": ["By Löwdin's projections, Sb's p orbital along the axis of Vzz holds 1.17 electrons, and the two across it 1.18 each on average. These counts move charge from anions to cations, so they compare only between sites with like neighbours, and to about 0.03 electron. So small an imbalance says little about the gradient.", "The remaining notes are on the crystal's structure and ground state.", "The crystal lies 9 meV per atom above another structure of this formula, a measured one (COD 1538815) in space group F-43m.", "In r²SCAN+rVV10, a gap as narrow as this crystal's is often half the real one, or less."]}, "run_times": {"this_property": ["r²SCAN+rVV10 single point with electric field gradients (4 atoms, 320 k-points): 9 s on 4 vCPUs (AMD EPYC).", "r²SCAN+rVV10 single point (4 atoms, 320 k-points): 10 s on 4 vCPUs (AMD EPYC).", "Together these used 76 vCPU-seconds."]}}